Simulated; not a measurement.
{"formula": "LiDyGe", "space_group": "P-62m", "property": "phonon-limited electrical resistivity", "method": {"name": "An attempt at harmonic phonons and their coupling to the electrons by linear response in r²SCAN, without spin–orbit coupling, and then at the Boltzmann equation, whose result our own script scales to the converged plasma energy", "program": "our DFT code"}, "notes": ["Our DFT code relaxed the crystal again in r²SCAN, where its volume is the same. Linear response gave its harmonic phonons and their coupling to the electrons, on a mesh that stands for a supercell 13 Å wide. The electrons' smearing of 0.4 eV, with which the phonons were calculated, can hide a weak charge-density wave. For the sums over the Fermi surface, the phonons and their coupling were interpolated onto a much denser mesh.", "The 4f moments of Dy, which would scatter the carriers too, are left out.", "The remaining notes are on the crystal's structure and ground state.", "Dy is calculated as trivalent, with its 4f electrons held in the core, so their moment and levels are left out. Its PAW file is pslibrary's, regenerated with an added f projector that was set by agreement with VASP."], "caution": "Some of these results are doubtful; see the notes after them.", "structure": {"cell": {"a": 7.053, "c": 4.228}, "sites": [["Li", "3f", 0.2329, 0, 0], ["Dy", "3g", 0.5775, 0, 0.5], ["Ge", "1b", 0, 0, 0.5], ["Ge", "2c", "1/3", "2/3", 0]], "relaxed_in": "r²SCAN", "starting_structure": "a calculated one from the Materials Project"}, "values": {"resistivity_300K_microohm_cm": null}, "ground_state": {"method": "r²SCAN", "program": "our DFT code", "energy_above_hull_meV_per_atom": 0, "magnetic_order_without_4f_moments": "none"}, "notes_on_the_results": {"notes": ["No value is given. It is a semimetal or a poor metal, with a plasma energy of 0.7 eV in r²SCAN, whose few carriers depend too much on the functional and the mesh.", "The run's numbers follow all the same. They may be far off.", "By the Boltzmann equation, phonons give a perfect crystal 98.7 μΩ cm at 300 K, as the inverse of its mean conductivity. It is 215 in the plane of a and b, and 47.4 along c.", "Carriers, in r²SCAN: a plasma energy of 0.73 eV, 0.03 states per eV per atom at the Fermi level, and a root mean square speed of 0.36 × 10⁶ m/s. The plasma energy is a root mean square over directions. It is 0.511 in the plane of a and b, and 1.05 along c.", "Scattering: λ = 0.05, and λ_tr = 0.05 with each collision counted by how much it turns the current. Half of λ_tr comes from phonons under 17.0 meV. The lifetime, by Drude's formula, is 92.1 fs.", "In μΩ cm, the resistivity is 1207 λ_tr over the square of the plasma energy in eV, times 0.96 for how fully 300 K excites the phonons, and times 0.96 for the rest: the current favours the states that scatter least, and the bands change within kT of the Fermi level. With only the temperature and the phonons' excitation changed, as in Ziman's formula, it rises by 0.358% per K at 300 K, and falls to 17.1 μΩ cm at 77 K, where that formula errs high. Half of the resistivity at 77 K comes from phonons under 10.9 meV.", "The mean free path, weighted by the current, is 37.8 nm. A square wire 8 nm wide along c, the best of three directions at right angles, would have 146 μΩ cm, if its walls scatter every electron diffusely. Wires in other directions may differ: in our two tests on cubic metals, they gave up to 7% more in NiAl, and about twice as much in ReO₃.", "By Drude's formula, the resistivity is scaled from the plasma energy on the Fermi surface's mesh to the converged one. The mean free path isn't scaled, and its change with the mesh isn't given. With an eighth of the points on the mesh for the Fermi surface, the resistivity comes out 6% lower, and changes by up to 7% along single directions, and the wire's differs by 3%. That is usually mostly the coarser mesh's own error, and no error bar. The density of states on the mesh for the Fermi surface is 4% below the converged one, so λ is probably about as much too low. The figure that is given for the states at the Fermi level is the converged one, and not the mesh's. The phonons' own mesh wasn't refined. At q = (0, 0, 0.5) and q = (0.5, 0, 0.5) in the reciprocal axes of the cell that is given, where a distortion would double the primitive cell, the phonons are merely interpolated, so an instability there could be missed.", "The remaining notes are on the crystal's structure and ground state.", "Learned potentials relaxed some other structures of this formula and put them higher, and DFT didn't calculate them, so one may still be lower.", "The ground state's bands, in r²SCAN, touch or overlap only slightly, and that functional can close a real gap."], "on_the_method": {"known_error": "In our tests it gave 0.35 to 1.6 times the measured resistivities of 37 compounds, and typically 0.85 times, but no crystal in those tests has 4f moments. Those runs had passed the checks that this one failed."}}, "run_times": {"this_property": ["Our DFT code, r²SCAN single point, 2 runs (9 atoms): 9 s (588 k-points) and 15 s (96 k-points) on 4 vCPUs.", "Our DFT code, r²SCAN relaxation (9 atoms, 243 k-points, 2 steps): 26 s on 4 vCPUs (Intel Xeon).", "Our DFT code, r²SCAN DFPT electron–phonon coupling with its ground state, Boltzmann resistivity and Eliashberg equations (9 atoms, 324 k-points, 12-point q-mesh, 6,144-point fine k- and q-mesh): 60 min on 60 vCPUs (Intel Xeon).", "Together these used 60 vCPU-hours."]}}